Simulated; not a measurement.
{"formula": "Rb4N2Br3", "space_group": "C2/c", "property": "orbital make-up of the electronic states", "method": {"name": "r²SCAN+rVV10, with Löwdin's projections of the states", "program": "our DFT code", "known_error": "In our tests on 61 crystals, our DFT code and VASP agreed within 0.05 eV on a centre and 1 point on a share nine times in ten, but another choice of orbitals often changes a share by 10 to 60% of itself, and typically moves a centre by 0.1 eV, or by 0.3 for an early metal's d and 0.7 for a metal's p."}, "notes": ["Our DFT code projects the states on free atoms' orbitals, made orthogonal by Löwdin's method, and our own script averages over energy, so counts and shares are approximate.", "A shell's centre is the mean energy of the middle 80% of its filled states, over all its element's atoms, and its marks are the means around their 10% and 90% points. Its count includes its share of the bonds, so a formally empty shell has one too.", "What a shell has below the lowest energy that is counted, as in the 2s bands of N, O and F, is left out, so its count can be short.", "Energies are from the valence-band top, and states are counted down to −12 eV, or −17 for Rb 4p. A shell may have gaps between its marks, so its centre is a mean and needn't be a level. Weight in a distant band can pull a mark far out, and the centre too.", "The shares of the highest filled and the lowest empty state are means over any states that are degenerate with them. Those within 0.3 eV can differ, since a flatter band nearby can outweigh that state.", "The rest of the states lies in shells that aren't named, such as most elements' outer s, or in no orbital, as between the atoms. Most metals' empty p shells aren't projected on, so their neighbours' counts and shares take in part of that weight.", "These states are calculated without spin–orbit coupling, which would split Br 4p and Rb 4p.", "The remaining notes are on the crystal's structure and ground state.", "r²SCAN+rVV10 can choose the wrong magnetic order, or give one to a crystal that really has none."], "caution": "The crystal's structure or ground state is in some doubt; see the notes after the results.", "structure": {"cell": {"a": 16.001, "b": 9.201, "c": 8.492, "beta": 93.86}, "sites": [["Rb", "8f", 0.0489, 0.2238, 0.0077], ["Rb", "8f", 0.2185, 0.4262, 0.3043], ["N", "8f", 0.2249, 0.2879, 0.9679], ["Br", "4e", 0, 0.5056, 0.25], ["Br", "8f", 0.1322, 0.0994, 0.3816]], "relaxed_in": "r²SCAN+rVV10", "starting_structure": "a calculated one from the Alexandria database"}, "values": {"filled_shells": {"Rb 4p": {"electrons_per_atom": 6.0, "centre_eV": -12.8, "lower_mark_eV": -13.0, "upper_mark_eV": -12.7}, "N 2p": {"electrons_per_atom": 3.4, "centre_eV": -6.87, "lower_mark_eV": -9.1, "upper_mark_eV": -1.9}, "Br 4p": {"electrons_per_atom": 5.7, "centre_eV": -4.32, "lower_mark_eV": -4.6, "upper_mark_eV": -4.0}}, "shares_within_0.3_eV_of_the_valence_band_top_percent": {"N 2p": 87, "the rest": 13}, "shares_within_0.3_eV_of_the_conduction_band_bottom_percent": {"N 2p": 84, "the rest": 15}, "shares_of_the_highest_filled_state_percent": {"N 2p": 87, "the rest": 13}, "shares_of_the_lowest_empty_state_percent": {"N 2p": 87, "the rest": 13}, "other_spins_edge_below_the_valence_band_top_eV": 3.67, "other_spins_edge_above_the_conduction_band_bottom_eV": 0.07, "top_and_bottom_have_opposite_spins": false}, "ground_state": {"method": "r²SCAN+rVV10", "program": "our DFT code", "energy_above_hull_meV_per_atom": 51, "magnetic_order": "ferromagnetic", "kind_of_order_is_decided_in_this_method": false}, "notes_on_the_results": {"notes": ["The highest energy at which Rb 4p holds most of the states is −12.64 eV, and the next band begins 1.60 eV above that.", "The remaining notes are on the crystal's structure and ground state.", "The magnetic order is undecided, since a rougher run with opposed spins, which are slight within the atomic spheres, ended near or below parallel spins and wasn't followed up.", "Where a spin is spread over several atoms, as here, the gap in r²SCAN+rVV10 was typically about half of HSE06's in our tests."]}, "run_times": {"this_property": ["Our DFT code, r²SCAN+rVV10 single point with density of states (18 atoms, 4×4×4 k-mesh, 7×7×7 k-mesh for the density of states, spin-polarised): 2.6 min on 16 vCPUs (Intel Xeon)."]}}